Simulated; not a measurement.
{"formula": "Ba2Mn3O8", "space_group": "C2/m", "property": "Bader charges", "method": {"name": "r²SCAN+U (U = 1.7 eV on Mn), with Bader's analysis of the density", "program": "our DFT code", "known_error": "In our tests on over 100 crystals, our DFT code's and VASP's mean charges of an element differed by 0.01 e in the median, and by about 0.3 e at most, in perchlorates, where our DFT code's match a calculation with all the electrons."}, "notes": ["Sites are numbered by element in the order of the structure's list, and are given only where an element's atoms differ by 0.05 e or more.", "A Bader charge is not an oxidation state: in a salt it's usually smaller, and in an alloy it also counts how the atoms share the space.", "Our own script averages the atoms' charges, and gives any maximum of the density on a bond between two like atoms of a non-metal or metalloid to those atoms.", "The remaining notes are on the crystal's structure and ground state.", "In our tests on oxides, the gap in r²SCAN with a U missed measured ones by 0.5 eV on average, and was about as often too wide as too narrow.", "r²SCAN+U can choose the wrong magnetic order, or give one to a crystal that really has none."], "structure": {"cell": {"a": 12.354, "b": 5.956, "c": 5.084, "beta": 109.05}, "sites": [["Ba", "4i", 0.2795, 0, 0.8229], ["Mn", "2a", 0, 0, 0], ["Mn", "4h", 0, 0.2563, 0.5], ["O", "4i", 0.0861, 0, 0.394], ["O", "4i", 0.4056, 0, 0.5196], ["O", "8j", 0.0851, 0.2185, 0.8796]], "relaxed_in": "r²SCAN+U (U = 1.7 eV on Mn)", "starting_structure": "a calculated one from the Open Quantum Materials Database"}, "values": {"mean_charges_e": {"Ba": 1.61, "Mn": 1.99, "O": -1.15}, "charges_of_unlike_sites_e": {"O1": -1.16, "O2": -1.11, "O3": -1.16}, "mean_basin_volumes_Å3": {"Ba": 24.7, "Mn": 7.0, "O": 13.3}}, "ground_state": {"method": "r²SCAN+U", "program": "our DFT code", "energy_above_hull_meV_per_atom": 70, "magnetic_order": "antiferromagnetic"}, "run_times": {"this_property": ["Our DFT code, r²SCAN+U single point with Bader charges (26 atoms, 128 k-points, spin-polarised): 52 s on 16 vCPUs (AMD EPYC)."]}}